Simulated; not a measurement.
{"formula": "Ba2Cu2TeSF2", "space_group": "P4mm", "property": "Raman spectrum", "method": {"name": "harmonic modes at Γ, from force constants, Born charges and Raman tensors by perturbation theory in r²SCAN, with Placzek's formula for a powder's areas at 532 nm and 300 K, off resonance", "program": "The DFT code, with our own scripts for the modes, their symmetries and their areas", "known_error": "In our tests on 40 insulators, half of 110 measured Raman lines were met within 1.4%, and nine in ten within 7%; none of those crystals had an imaginary mode at Γ."}, "notes": ["Strongest means of largest area. Widths aren't calculated, and a narrow line may stand taller.", "A mode whose frequency is imaginary or zero has no Raman strength.", "Only a few kinds of bond are examined in naming a mode's motion, so it may also stretch others.", "A negative frequency is an imaginary one.", "The values leave out spin–orbit coupling.", "The remaining notes are on the crystal's structure and ground state.", "r²SCAN puts Cu's and Ag's filled d levels too high, so such a compound's gap is typically 0.6 to 1.1 eV too narrow, and can close."], "caution": "Some of these results are doubtful; see the notes after them.", "structure": {"cell": {"a": 4.242, "c": 9.36}, "sites": [["Ba", "1a", 0, 0, 0], ["Ba", "1b", 0.5, 0.5, 0.3331], ["Cu", "2c", 0.5, 0, 0.7016], ["Te", "1a", 0, 0, 0.5314], ["S", "1b", 0.5, 0.5, 0.8347], ["F", "2c", 0.5, 0, 0.1684]], "relaxed_in": "r²SCAN", "starting_structure": "a calculated one from the Open Quantum Materials Database"}, "values": {"lines_allowed_by_symmetry": 14, "strongest_line_cm-1": null, "strongest_line_percent_of_area": null, "strongest_line_efficiency_1e-9_per_cm_per_sr": null, "total_efficiency_1e-9_per_cm_per_sr": null, "lines": [{"frequency_cm-1": -31, "symmetry": "E", "area_percent_of_strongest": null, "kinetic_energy_and_motion": "Cu 84%"}, {"frequency_cm-1": 66, "symmetry": "E", "area_percent_of_strongest": null, "kinetic_energy_and_motion": "Ba 44%, Cu 35%, Te 16%"}, {"frequency_cm-1": 86, "symmetry": "A1", "area_percent_of_strongest": null, "kinetic_energy_and_motion": "Ba 47%, Te 26%, Cu 21%"}, {"frequency_cm-1": 87, "symmetry": "E", "area_percent_of_strongest": null, "kinetic_energy_and_motion": "Ba 84%"}, {"frequency_cm-1": 99, "symmetry": "B1", "area_percent_of_strongest": null, "kinetic_energy_and_motion": "Cu 100%"}, {"frequency_cm-1": 121, "symmetry": "E", "area_percent_of_strongest": null, "kinetic_energy_and_motion": "Te 35%, Cu 30%, S 27%"}, {"frequency_cm-1": 124, "symmetry": "A1", "area_percent_of_strongest": null, "kinetic_energy_and_motion": "Cu 35%, Ba 32%, Te 31%"}, {"frequency_cm-1": 144, "symmetry": "A1", "area_percent_of_strongest": null, "kinetic_energy_and_motion": "Ba 62%, Cu 22%"}, {"frequency_cm-1": 166, "symmetry": "E", "area_percent_of_strongest": null, "kinetic_energy_and_motion": "S 63%, Te 18%, Cu 16%; stretches Cu–S"}, {"frequency_cm-1": 205, "symmetry": "E", "area_percent_of_strongest": null, "kinetic_energy_and_motion": "F 88%; stretches Ba–F"}, {"frequency_cm-1": 205, "symmetry": "A1", "area_percent_of_strongest": null, "kinetic_energy_and_motion": "S 69%"}, {"frequency_cm-1": 207, "symmetry": "B1", "area_percent_of_strongest": null, "kinetic_energy_and_motion": "F 100%; stretches Ba–F"}, {"frequency_cm-1": 262, "symmetry": "E", "area_percent_of_strongest": null, "kinetic_energy_and_motion": "F 98%; stretches Ba–F"}, {"frequency_cm-1": 278, "symmetry": "A1", "area_percent_of_strongest": null, "kinetic_energy_and_motion": "F 79%; stretches Ba–F"}], "optical_modes_by_where_symmetry_allows_them": {"Raman": "2B1", "Raman and infrared": "5A1 + 7E"}, "mean_electronic_permittivity": 5.59}, "ground_state": {"method": "r²SCAN", "program": "dft", "energy_above_hull_meV_per_atom": 20, "magnetic_order": "none"}, "notes_on_the_results": {"notes": ["By the unsettled areas, the line of largest area above 50 cm⁻¹, at 99 cm⁻¹ and of symmetry B1, has an efficiency of 650 × 10⁻⁹ per cm and steradian, and 42% of the area of all the transverse lines above 50 cm⁻¹. Together, they have 1566 × 10⁻⁹ per cm and steradian.", "No strongest line or area counts as a value, since the structure is unstable as calculated.", "In the vibration at 99 cm⁻¹, with the largest move of an atom taken as 0.1 Å, the first-order changes of length include −0.05 to +0.05 Å for Cu–S (2.46 Å long) and −0.06 to +0.06 Å for Cu–Te (2.65 Å long).", "With a least direct gap of only 1.55 eV in r²SCAN, the Raman strengths are rough, and in our test a gap of 1.2 eV gave ZnO the wrong strongest line. They grow fast as a gap narrows, so any error in the gap shows in them, and a laser of 2.33 eV that is near the real gap, or above it, gives other strengths, by resonance.", "An imaginary frequency means that in r²SCAN the crystal would distort along that vibration. Moving the atoms along the vibration at 31i cm⁻¹ would lower the space group to Cm or Pm, or further, depending on how its components are combined.", "Polar modes are given at their transverse frequencies, with only the Raman area that is scattered within about 15 cm⁻¹ of those. Their longitudinal and oblique waves scatter at other frequencies, up to 352 cm⁻¹, and are left out of the lines, the total and the shares.", "Its harmonic spectrum, by frozen waves, has a mode of 32i cm⁻¹ at Z, so the crystal may distort at 0 K, and all of this is for the undistorted structure."]}, "run_times": {"this_property": ["r²SCAN DFPT Γ-point phonons, permittivity and Born charges with their ground state (8 atoms, 100 k-points, further k-points of its own for the field's response): 30 s on 16 vCPUs (AMD EPYC).", "r²SCAN DFPT Γ-point phonons with their ground state (8 atoms, 384 k-points): 48 s on 16 vCPUs (AMD EPYC).", "r²SCAN DFPT Raman tensors and χ⁽²⁾ with their ground state (8 atoms, 108 k-points, 324-point k-mesh for the density and further k-points of its own for the field's response): 3.4 min on 16 vCPUs (AMD EPYC).", "Together these used 75 vCPU-minutes."]}}